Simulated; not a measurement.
{"formula": "CaAl2O4", "space_group": "P2_1/c", "property": "point defect", "of": {"defect": "Ca vacancy", "site": ["Ca", "4e", 0.0008, 0.2141, 0.128]}, "method": {"name": "r²SCAN supercell at one k-point, searched from several starting structures in PBEsol, corrected for its size, and set against HSE06's band edges", "program": "VASP 6.6.1, with our DFT code for the band edges and the permittivity, and pydefect 0.10.1 for the correction", "known_error": "This sort of defect wasn't checked systematically, but donors' levels deeper than 0.1 eV were 0.4 eV from measured ones on average, and anion vacancies' 0.6 eV; formation energies were 0.5 eV off for Schottky and Frenkel pairs, nearly all in halides, and a like calculation of neutral oxygen vacancies was 0.8 eV off."}, "notes": ["Only the nearest neighbours are listed, so longer bonds may be left out.", "The remaining notes are on the crystal's structure and ground state.", "The measured crystal that matches it was made under high pressure, and may be only metastable at normal pressure.", "A real form can lie above another if it is made at high pressure or temperature. DFT can also misrank two forms, as r²SCAN puts rutile above anatase, and hcp Co above bcc.", "The gap in r²SCAN is typically 20 to 30% too narrow, by our tests."], "caution": "Some of these results are doubtful; see the notes after them.", "values": {"stable_charges": null, "transition_levels": null, "formation_energy_with_fermi_level_at_valence_band_top_eV": null, "formation_energy_with_fermi_level_in_mid_gap_eV": null}, "structure": {"cell": {"a": 7.937, "b": 8.604, "c": 10.274, "beta": 94.99}, "sites": [["Ca", "4e", 0.0008, 0.2141, 0.128], ["Ca", "4e", 0.4653, 0.2413, 0.1461], ["Al", "4e", 0.1787, 0.5559, 0.1388], ["Al", "4e", 0.2255, 0.0591, 0.3682], ["Al", "4e", 0.2934, 0.6081, 0.6162], ["Al", "4e", 0.304, 0.0976, 0.8901], ["O", "4e", 0.0212, 0.5156, 0.8301], ["O", "4e", 0.151, 0.7424, 0.0726], ["O", "4e", 0.2147, 0.0654, 0.0393], ["O", "4e", 0.23, 0.2442, 0.2921], ["O", "4e", 0.2712, 0.0777, 0.5376], ["O", "4e", 0.2844, 0.5752, 0.2974], ["O", "4e", 0.3495, 0.5665, 0.7824], ["O", "4e", 0.4886, 0.6578, 0.5612]], "relaxed_in": "r²SCAN", "starting_structure": "a measured one from the Crystallography Open Database"}, "ground_state": {"method": "r²SCAN", "program": "our DFT code", "energy_above_hull_meV_per_atom": 10, "magnetic_order": "none"}, "notes_on_the_results": {"notes": ["Charges from +4 to −2 were calculated, in a supercell of 112 atoms whose images lie 11.7 Å apart. There, at one mean-value k-point, away from Γ, VASP relaxed 50 defect structures with PBEsol, and then, with r²SCAN, the best at each charge that the defect held. A relaxation stops, often at its first step in the second functional, once it is predicted to gain under 4 meV more in the first or 8 meV in the second, and that gain is counted. One that runs out of steps may have up to 50 meV left. The size correction (after Kumagai and Oba) uses a static permittivity of 7.9 to 11.0 by axis. Of two sites it is on the one that is lowest at a charge of −2, by 0.01 eV in PBEsol. Its other charges were started only there, and on another site its levels may differ.", "The band edges are HSE06's, by our DFT code, 6.3 eV apart. Aligned by the mean electrostatic potential, HSE06's valence-band top lies 0.82 eV below r²SCAN's, and its conduction-band bottom 0.19 eV above r²SCAN's, whose gap is 5.26 eV with the supercell's settings. Unless it is said below, a deep level stays put while those edges move, so its depth changes by that edge's shift.", "The defect's levels aren't settled, since at a charge of +2 a run didn't finish or didn't settle.", "The study goes on without counting those runs of the defect, so none of the numbers below is settled. As the Fermi level rises through the gap, the defect's charge goes from +2 to −1, then −2. (+2/−1) isn't settled: at a charge of 0, a further hole may well be held like the one before it, but this method can't show by how much. The charge of +2 may not be stable at all, since the state at a charge of 0 may lie lower. (−1/−2) lies 2.41 eV above the valence-band top and 3.85 eV below the conduction-band bottom: its hole traps itself on a single O (one with 2 Al and 1 Ca neighbours). That comes from the closed shell's own orbital, counted from the band edge, which avoids the self-interaction that spreads such a carrier. This level moves with that edge, so HSE06's shift is no part of its depth.", "At a charge of −2, its 5 nearest O (at first 2.33 to 2.73 Å away) move by 0.1 to 0.3 Å outwards. At a charge of +2, one O atom nearby moves 3.0 Å, into the empty site, and then has 2 O at 1.45 to 1.55 Å. At a charge of −1 the defect has the trapped hole. 68% of its orbital is on one O, with 25% on another O nearby. The first O's 2 bonds to Al, of 1.73 Å, lengthen by 0.08 Å, and its bond to Ca, of 2.34 Å, lengthens by 0.12 Å. Farther out, two O at 2.71 to 4.84 Å move most, by 0.24 Å inwards.", "Formation energy, not settled: 2.08 eV with the Fermi level in mid-gap (4.51 eV at the valence-band top and −4.18 eV at the conduction-band bottom), under the conditions of growth that favour the defect most, with a chemical potential, counted from the element at 0 K, of −5.53 eV for Ca, in equilibrium with O₂ gas at 1000 K and 1 bar and solid CaAl₄O₇ from the Materials Project. Under the conditions that favour it least, it costs 4.47 eV more. Where the energy is below zero, the defect would form until it had moved the Fermi level.", "At a charge of −1 the defect can capture an electron from the conduction-band bottom, which frees 3.85 eV. Its luminescence isn't settled, since its levels aren't, so these numbers are only for information. The atoms then move, by 3.0 amu^½ Å in mass-weighted distance, and give 1.52 eV to phonons, so the emission peaks at 2.33 eV. Of that relaxation, 0.37 eV is the correction for the cell's size, mostly for the ions' polarisation beyond it. The motion and its forces are only those within the cell. By the forces that set off that motion, the phonons' mean energy is 69 meV, and so the Huang–Rhys factor is 22. That makes the band 0.76 eV wide at half its height in the cold, and 0.82 eV at 300 K. The two states' parabolas cross 0.89 eV up, which is the classical barrier to capture without light. Any error in HSE06's gap passes into these energies.", "At a charge of +4, +3 and +2 at least one starting structure didn't settle, or rearranged the whole cell, and is left out. At a charge of 0 or above, the vacancy's holes can bond the anions around it in many ways. So further starting structures brought those anions together, or moved one towards the empty site. The most promising new structures, if any, were also relaxed in r²SCAN, and count where it finds them clearly lower. A still lower one isn't ruled out.", "These further numbers aren't settled. By r²SCAN's own states, at +4, +3, +2, +1, 0, −1 and −2, without the trapped one, (+2/−2) lies 0.96 eV above the valence-band top, and the metastable (0/−1) lies 0.97 eV above the valence-band top. A carrier in a wide orbital is counted from its band edge there, and moves with it from r²SCAN to HSE06. The energy of so spread a hole depends on the cell. At its one k-point, the perfect crystal's highest filled level lies 0.00 eV below the valence-band top.", "The remaining notes are on the crystal's structure and ground state.", "The crystal lies 10 meV per atom above another structure of this formula, one from the Materials Project in space group P2_1/m."]}, "run_times": {"this_property": ["Our DFT code, r²SCAN single point (56 atoms, 18 k-points): 10 s on 16 vCPUs (AMD EPYC).", "Our DFT code, HSE06 single point with band energies (56 atoms, 8 k-points, bands at 2 k-points): 3.9 min on 16 vCPUs (AMD EPYC).", "Our DFT code, r²SCAN single point with band energies (56 atoms, 36 k-points, bands at 4 k-points): 15 s on 16 vCPUs (AMD EPYC).", "Our DFT code, r²SCAN DFPT Γ-point phonons, permittivity and Born charges with their ground state (56 atoms, 18 k-points, further k-points of its own for the field's response): 2.3 min on 16 vCPUs (AMD EPYC).", "pydefect, finite-size charge corrections, 46 runs: 2 to 5 s each on 4 vCPUs, summing to 2.3 min.", "Its runs, timed or not, include those on the perfect crystal, and any on an element, but not those behind its hull of competing phases."]}}